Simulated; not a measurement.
{"formula": "Mg6AgIn5", "space_group": "Cmmm", "property": "relaxed structure and formation energy", "method": {"name": "r²SCAN", "program": "dft", "known_error": "On alloys and other crystals with few anions or none in our tests, it missed measured formation enthalpies by 0.05 eV per atom and volumes by 1.5% on average. Its competing phases and elements may have used any of our builds. Put on one zero, their energies agreed within 0.13 meV per atom in nine of ten, but about one magnetic run in fifty ended in another state."}, "notes": ["A learned potential took the relaxation's first steps, and DFT finished it. No distortion of lower symmetry was looked for, except any that an order of spins or orbitals brings, so the crystal may be unstable against one.", "The hull is built from a list of measured and predicted phases of these elements, in the same method. Most of those were relaxed by a learned potential and then loosely by DFT, which in a few left the potential's cell as it was.", "In our tests the cohesive energies of 22 transition metals missed by 0.4 eV per atom on average, and a compound carries its elements' errors in proportion.", "The states at the Fermi level are averaged over about 0.1 eV.", "A label such as Mg1 counts that element's sites, in the structure's order.", "The formation energy is relative to hcp Mg, fcc Ag and tetragonal In.", "Our list of phases has no other structure of this formula, so none was compared."], "values": {"formation_energy_eV_per_atom": -0.134, "energy_above_hull_meV_per_atom": 14, "cohesive_energy_eV_per_atom": 2.23, "band_gap_eV": 0.0, "states_at_fermi_level_per_eV_per_atom": 0.36, "unenhanced_sommerfeld_coefficient_mJ_per_K2_per_mol_of_atoms": 0.86, "density_g_per_cm3": 5.24, "volume_Å3_per_atom": 21.86, "magnetic_order": "none", "dimensions_of_bonding": 3, "is_polar": false, "nearest_neighbours_Å": {"Mg–In": 3.01, "Mg–Ag": 3.05, "In–In": 3.16}, "neighbours": {"Mg1": "6 In (2 at 3.01, 2 at 3.17 and 2 at 3.18 Å), 2 Ag at 3.07 Å and 4 Mg at 3.15 Å [cuboctahedron]", "Mg2": "1 Ag at 3.05 Å, 7 In at 3.06 to 3.19 Å and 4 Mg (2 at 3.15 and 2 at 3.22 Å) [cuboctahedron]", "Ag": "8 Mg (4 at 3.05 and 4 at 3.07 Å) and 4 In at 3.12 Å [cuboctahedron]", "In1": "8 Mg (4 at 3.16 and 4 at 3.17 Å) and 4 In at 3.18 Å [cuboctahedron]", "In2": "8 Mg (2 at 3.01, 4 at 3.06 and 2 at 3.15 Å), 2 Ag at 3.12 Å and 2 In at 3.29 Å [cuboctahedron]", "In3": "4 In (2 at 3.16 and 2 at 3.18 Å) and 8 Mg (6 at 3.18 and 2 at 3.19 Å) [cuboctahedron]"}, "lowest_mixture_of_other_formulas": [{"formula": "MgIn", "space_group": "P4/mmm", "share_of_atoms": 0.833, "formation_energy_eV_per_atom": -0.136, "structure_is_from": "the Materials Project"}, {"formula": "MgAg", "space_group": "Pm-3m", "share_of_atoms": 0.167, "formation_energy_eV_per_atom": -0.212, "structure_is_by_analogy": true}], "energy_above_that_mixture_meV_per_atom": 14}, "structure": {"cell": {"a": 4.484, "b": 13.483, "c": 8.678}, "sites": [["Mg", "4k", 0, 0, 0.2416], ["Mg", "8n", 0, 0.3355, 0.2405], ["Ag", "2b", 0.5, 0, 0], ["In", "2c", 0.5, 0, 0.5], ["In", "4i", 0, 0.1607, 0], ["In", "4j", 0, 0.1677, 0.5]], "relaxed_in": "r²SCAN", "before_relaxation": {"source": "a calculated one from the Alexandria database", "space_group": "Cmmm", "cell": {"a": 4.598, "b": 13.722, "c": 8.572}, "sites": [["Mg", "4k", 0, 0, 0.2417], ["Mg", "8n", 0, 0.3358, 0.2395], ["Ag", "2b", 0.5, 0, 0], ["In", "2c", 0.5, 0, 0.5], ["In", "4i", 0, 0.1599, 0], ["In", "4j", 0, 0.1681, 0.5]]}}, "notes_on_the_results": {"notes": ["The relaxed crystal is itself among the listed phases, one from Alexandria.", "No moments survive from a start with parallel spins."]}, "run_times": {"relaxation_and_ground_state": ["The learned potential PET-MAD, first guess at the structure, which DFT may not use (12 atoms): 16 s on 4 vCPUs (AMD EPYC).", "r²SCAN single point, 4 runs (12 atoms): from 11 s (120 k-points, light settings) to 24 s (324 k-points) on 4 vCPUs (AMD EPYC), summing to 72 s.", "r²SCAN relaxation, 2 runs (12 atoms): 11 s (144 k-points, 5 steps) and 15 s (324 k-points, 4 steps) on 16 vCPUs (AMD EPYC).", "r²SCAN single point with band energies (12 atoms, 162 k-points, bands at 166 k-points): 14 s on 16 vCPUs (AMD EPYC).", "Together these used 17 vCPU-minutes."]}}